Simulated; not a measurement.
{"formula": "RbK2AlAs2", "space_group": "Ibam", "property": "spin–orbit splittings at the band edges", "method": {"name": "r²SCAN with spin–orbit coupling", "program": "dft", "known_error": "In our tests on 11 semiconductors with no atom heavier than tellurium, r²SCAN's split-off energies were typically 5% under the measured ones (in Carrier and Wei, arXiv:cond-mat/0403409), while its gaps are usually too narrow, and its spin splittings have had only one test against measurement (Sakano et al., arXiv:1205.3005)."}, "notes": ["The bands, and so the gap, were made self-consistent with spin–orbit coupling, with no atom moved.", "The crystal has an inversion, which with time reversal keeps every level twofold, so no band's spins are split."], "caution": "The crystal's structure or ground state is in some doubt; see the notes after the results.", "structure": {"cell": {"a": 8.254, "b": 14.013, "c": 6.637}, "sites": [["Rb", "4a", 0, 0, 0.25], ["K", "8j", 0.1899, 0.3173, 0], ["Al", "4b", 0.5, 0, 0.25], ["As", "8j", 0.1717, 0.5922, 0]], "relaxed_in": "r²SCAN+rVV10", "starting_structure": "a calculated one from the Alexandria database"}, "values": {"r²SCAN_gap_without_the_coupling_eV": 0.84, "r²SCAN_gap_with_the_coupling_eV": 0.84, "valence_top_at": "Γ", "conduction_bottom_at": "Γ", "valence_spin_splitting_meV": 0, "valence_spin_splitting_coefficient_α_eV_Å": 0, "conduction_spin_splitting_meV": 0, "conduction_spin_splitting_coefficient_α_eV_Å": 0}, "ground_state": {"method": "r²SCAN+rVV10", "program": "dft", "energy_above_hull_meV_per_atom": 23, "magnetic_order": "none"}, "notes_on_the_results": {"notes": ["Without the coupling, neither edge is a threefold level that lies clear of the other bands, so no split-off energy is given.", "The remaining notes are on the crystal's structure and ground state.", "At its size, the gap in r²SCAN+rVV10 is typically 20 to 40% too narrow, by our tests, and can be under half the real one."]}, "run_times": {"this_property": ["r²SCAN single point, 2 runs (12 atoms): 8 s (32 k-points) and 18 s (120 k-points) on 4 vCPUs (Intel Xeon).", "r²SCAN single point with band energies (12 atoms, 72 k-points, bands at 76 k-points): 13 s on 16 vCPUs (Intel Xeon).", "r²SCAN single point with band energies (12 atoms, 72 k-points, bands at 4 k-points): 14 s on 4 vCPUs (Intel Xeon).", "r²SCAN+SOC single point with band energies (12 atoms, 48 k-points, with a search for the band edges over many further k-points): 21 s on 16 vCPUs (Intel Xeon).", "Together these used 12 vCPU-minutes."]}}